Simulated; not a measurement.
{"formula": "GdPt2Ge2", "space_group": "P4/nmm", "property": "electric field gradients and quadrupole couplings", "method": {"name": "r²SCAN", "program": "dft", "known_error": "In our tests on 74 crystals, none a known magnet or with a U, 83 quadrupole couplings lay typically 10% from the measured ones, but small ones can be far off, and in four salts with nearly degenerate d orbitals Fe's Mössbauer splittings were mostly 1.6 to 3 times too large."}, "notes": ["Spin–orbit coupling is left out, which can move the gradients at and beside Gd and Pt. In our tests it moved some heavy elements' by next to nothing, and Bi's in Bi₂Se₃ by over half.", "The gradients are those of the magnetic state, whose order, uneven filling of the orbitals or slight distortion can give a site a gradient or an asymmetry that the structure's symmetry forbids.", "The remaining notes are on the crystal's structure and ground state.", "r²SCAN can choose the wrong magnetic order in a metal."], "caution": "Some of these results are doubtful; see the notes after them.", "structure": {"origin_choice": 2, "cell": {"a": 4.313, "c": 9.997}, "sites": [["Gd", "2c", 0.25, 0.25, 0.2513], ["Pt", "2a", 0.75, 0.25, 0], ["Pt", "2c", 0.25, 0.25, 0.625], ["Ge", "2b", 0.75, 0.25, 0.5], ["Ge", "2c", 0.25, 0.25, 0.8682]], "relaxed_in": "r²SCAN", "starting_structure": "a calculated one from the Open Quantum Materials Database"}, "values": {"sites": null}, "ground_state": {"method": "r²SCAN", "program": "dft", "energy_above_hull_meV_per_atom": 15, "magnetic_order": "antiferromagnetic"}, "notes_on_the_results": {"notes": ["The gradients are for atoms at rest. Vzz is the tensor's principal value of largest size, in 10²¹ V/m², and η its asymmetry. A site's number counts its element's sites in the structure's order. None is given as a value, since a gradient at Pt didn't settle.", "The gradient at Pt1 didn't settle, since its Vzz of about −1.24 changes by 0.36 on a coarser mesh of k-points.", "At Pt2, Vzz = −0.62 along c (towards a neighbouring Ge) and η = 0.77. A coarser mesh of k-points changes it by 21%.", "By Löwdin's projections, Pt2's d orbitals hold 8.94 electrons, and dxy + dx²−y² − (dxz + dyz)/2 − dz² is −0.05, with z along the axis of Vzz. These counts move charge from anions to cations, so they compare only between sites with like neighbours, and to about 0.03 electron. A positive imbalance makes Vzz more positive, but uneven p orbitals, which aren't counted, often outweigh it.", "Vzz at other sites: Gd +3.49, Ge1 −5.96, Ge2 −1.53.", "At another element's site that isn't called unsure, a coarser mesh of k-points may change the gradient by up to a quarter, or by 0.04 × 10²¹ V/m² where it is small.", "The remaining notes are on the crystal's structure and ground state.", "The crystal lies 15 meV per atom above another structure of this formula, one built by analogy with a form of LaPt₂Ge₂, in space group P2_1/c.", "In its magnetic order, a distortion strains the crystal by up to 0.2%, which is averaged out in the structure that is given."]}, "run_times": {"this_property": ["r²SCAN single point with electric field gradients, 2 runs (20 atoms, spin-polarised, 800 eV cutoff): 2.9 min (240 k-points) and 6.0 min (512 k-points) on 16 vCPUs (AMD EPYC).", "r²SCAN single point (20 atoms, 256 k-points, spin-polarised): 2.4 min on 16 vCPUs (AMD EPYC).", "Together these used 3.0 vCPU-hours."]}}